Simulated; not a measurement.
{"property": "core-level binding energies and their shifts (XPS)", "surface": "β-Si₃N₄(10-10) with 4.5 NH₂ and 4.5 NH per nm²", "species": "What this step leaves on the surface.", "step": "Surface group's replacement, on β-Si₃N₄(10-10) with 4.5 NH₂ and 4.5 NH per nm²: HCOOH replaces a surface NH₂ with O₂CH, releasing NH₃", "equation": "NH₂* + HCOOH → O₂CH* + NH₃", "notation": "A star marks what is bound to the surface.", "molecules": ["HCOOH, formic acid", "NH₃, ammonia"], "structure_from": "r²SCAN+rVV10 in our DFT code relaxed it, after a search with a learned potential. In that functional the step's energy is -0.56 eV, where a negative one is downhill. That doesn't show that the step occurs, and the product may have lower forms.", "series": ["Core levels after a step on several surfaces: HCOOH replaces a surface NH₂ with O₂CH, releasing NH₃, changing the surface", "Core levels after a step on β-Si₃N₄(10-10) with 4.5 NH₂ and 4.5 NH per nm²: HY replaces a surface NH₂ with Y, releasing NH₃, changing the molecule HY"], "slab": "The slab was cut from the bulk crystal, with six planes of Si. Its lowest layers are held at the bulk's places, and their cut bonds are capped with H. Its top was annealed with the learned potential PET-MAD-S 1.6, and r²SCAN+rVV10 then chose among several forms. Here its cell has 36 Si, 53 N, 29 H, 2 O and C in all, on 1.32 nm², which makes 0.76 of the added species per nm².", "definition": "A binding energy is the energy that takes one electron out of that atom's core shell, with the other electrons relaxed and the nuclei held, as in the main line of an X-ray photoelectron spectrum (XPS). It counts from the clean face's vacuum level, with the substrate's own lines held where they are on the clean face, as spectra are aligned in practice. A measured spectrum counts from the sample's Fermi level, and so lies several eV lower, so it's the distances between the lines here, the substrate's included, that compare with one. A shift is this line less the other, so that a positive one is a higher binding energy. Its initial-state part is the change in the depth of the shell's Kohn–Sham level without a hole, and its final-state part is the rest, which is negative where the hole is better screened. Satellites, multiplets and vibrations are left out.", "method": "Plane-wave PAW DFT in VASP 6.6.1, in r²SCAN, HSE06 and PBEsol, all on that one structure, with a cutoff of 450 eV, real-space projectors, Gaussian smearing of 0.05 eV, the Γ point, and the Coulomb kernel cut off across the vacuum. The PAW files are Si_GW, N_GW, H, O and C. Each energy is the difference of two self-consistent total energies, with and without the hole (ΔSCF). The hole is spherical and has no spin, and the rest of the core is frozen. The runs have no spin. The electron leaves the slab. Our own classical correction turns the thin slab, with a hole in every cell, into a thick solid with one hole. It treats the hole as a charge in a layered dielectric (after Komsa and Pasquarello, Phys. Rev. Lett. 110, 095505, 2013), whose permittivity is the slab's own answer to a field in r²SCAN. With a hole the bands' fillings are held, with few or no empty bands, so VASP's warnings of too few bands and of their order are expected. The energy is minimised until a step gains under 3 meV, or for at most 16 steps (twice, if those still gain over 30), in PBEsol from the ground state's orbitals, and then in each other functional from the last one's. That aims at the state which grows out of the ground state, though where the hole pulls an empty level down, electrons can drift into it. Charges are Bader's, from critic2, and count the hole's own. They're only a rough guide to a shift, since a hole makes its atom's basin swell, and the border between two atoms of one element moves easily. So a species' gain of Bader electrons overstates what the hole draws from the slab, most of all where its atom is bonded to the surface. A bond here is a distance within about 0.4 Å of the sum of two covalent radii.", "scale": "The calculation gives only differences, so each functional is made to match one measured line of each element, which no shift depends on: O 1s at 539.9 eV in H2O gas (as given by Ozaki et al., 2016); C 1s at 290.84 eV in CH4 gas (as given by Wang and Chong, 2025); Si 2p3/2 at 107.1 eV in SiH4 gas (our estimate from the 107.3 eV that Ozaki et al., 2016 give for Si 2p, which we take for the doublet's centre); N 1s at 405.52 eV in NH3 gas (as given by Jana and Herbert, 2023).", "known_errors": "Our lab check was on OH, water and small molecules on oxides, half of them on TiO₂. r²SCAN missed 14 measured shifts between two lines of one element in one sample by 0.30 eV on average, or 11% of their mean size (HSE06 by 0.31 eV and PBEsol by 0.29 eV), and by 1.1 at most, and had the right sign in 14 of the 14 of 0.2 eV or more. It missed 4 distances between lines of unlike elements by 0.34 eV on average, or 0.16% (HSE06 by 0.26 eV and PBEsol by 0.53 eV), and by 0.5 at most. That met our own marks. It had no case like this one, with such a species on this sort of substrate, so these values' errors may be larger. On the molecules by which we chose the PAW files, r²SCAN's shifts differed on average from those of all-electron PySCF, whose whole core relaxes, by 0.03 eV for O (2%; 8 molecules; 0.05 eV in the final-state part alone), 0.05 eV for C (1%; 10 molecules; 0.03 eV in the final-state part alone), 0.18 eV for Si (7%; 6 molecules; 0.11 eV in the final-state part alone) and 0.04 eV for N (1%; 8 molecules; 0.02 eV in the final-state part alone). In tests on a few insulators and semiconductors, a line moved by 0.03 eV on average and 0.16 at most with the holes twice as far apart, at the same coverage (21 holes, in PBEsol); by 0.03 eV on average and 0.10 at most with a thicker slab (9 holes, in PBEsol); by 0.01 eV on average and 0.08 at most with a finer k-mesh (15 holes, in PBEsol); by 0.03 eV on average and 0.13 at most with a cutoff of 600 eV and exact projectors (9 holes, in r²SCAN). Between our thin slabs of one compound, the distance of the substrate's own lines from each other varies by up to about 0.4 eV (0.7 in SrTiO₃). No shift of a surface species from a free molecule was checked against measurements, and such a one also has the error of the face's vacuum level. The lines are for this coverage, and include the field of the species in the other cells. In three PBEsol tests outside metals, a quarter of the coverage moved a line by 0.14 to 0.37 eV, or 14 to 27% of the species' change to the vacuum level. A line also depends on its structure: bonds 0.02 Å shorter moved one molecule's Hf 4f by 0.22 eV.", "substrate": {"about": "Its own lines are of a hole on one atom near the clean slab's middle, which is only 4 Å under its outermost atoms, moved by their initial-state shifts to the mean of that element's atoms there.", "binding_energy_eV": {"Si 2p3/2": {"r²SCAN": 105.57, "HSE06": 105.59, "PBEsol": 105.45}, "N 1s": {"r²SCAN": 401.35, "HSE06": 401.4, "PBEsol": 401.47}}, "electronic_permittivity_in_the_slab's_middle_in_r²SCAN": 3.7, "change_of_the_vacuum_level_from_the_clean_face's_in_r²SCAN_eV": 0.06}, "lines": [{"line": "O 1s", "atom": "O1", "which_is": "O in CHO2, bonded to C, and to Si of the surface", "atoms_like_it_with_itself": 1, "bond_lengths_ang": {"C": [1.32], "surface Si": [1.69]}, "height_over_the_clean_face's_outermost_heavy_atom_ang": -0.1, "binding_energy_eV": {"r²SCAN": 537.22, "HSE06": 537.2, "PBEsol": 537.21}, "shifts": [{"from": "free HCOOH's O bonded to C", "eV": {"r²SCAN": -1.66, "HSE06": -1.67, "PBEsol": -1.75}, "initial-state_part_in_r²SCAN_eV": 0.18, "final-state_part_in_r²SCAN_eV": -1.84}], "in_r²SCAN": {"bader_charge_without_and_with_the_hole_e": [-1.41, -0.82], "species'_gain_of_bader_electrons_with_the_hole": 0.21, "correction_for_the_hole's_images_already_included_eV": 2.27}}, {"line": "C 1s", "atom": "C2", "which_is": "C in CHO2, bonded to H and 2 O", "atoms_like_it_with_itself": 1, "bond_lengths_ang": {"H": [1.1], "O": [1.21, 1.32]}, "height_over_the_clean_face's_outermost_heavy_atom_ang": 0.7, "binding_energy_eV": {"r²SCAN": null, "HSE06": null, "PBEsol": null}}, {"line": "O 1s", "atom": "O3", "which_is": "O in CHO2, bonded to C", "atoms_like_it_with_itself": 1, "bond_lengths_ang": {"C": [1.21]}, "hydrogen_bonds": ["accepted from N, 2.24 Å from the H"], "height_over_the_clean_face's_outermost_heavy_atom_ang": 0.5, "doubt": "Its energy was slow to settle, probably as electrons drifted into a level that the hole pulls down. So every functional's value may include some or all of that transfer, and a measured line may be split, or lie higher. ", "binding_energy_eV": {"r²SCAN": 536.6, "HSE06": 536.63, "PBEsol": 536.58}, "shifts": [{"from": "free HCOOH's O bonded to C", "eV": {"r²SCAN": -2.28, "HSE06": -2.24, "PBEsol": -2.38}, "initial-state_part_in_r²SCAN_eV": -0.55, "final-state_part_in_r²SCAN_eV": -1.73}], "in_r²SCAN": {"bader_charge_without_and_with_the_hole_e": [-1.2, -0.68], "species'_gain_of_bader_electrons_with_the_hole": 0.24, "correction_for_the_hole's_images_already_included_eV": 2.33}}, {"line": "Si 2p3/2", "atom": "Si4", "which_is": "surface Si bonded to 3 N, and to O of the species", "atoms_like_it_with_itself": 1, "bond_lengths_ang": {"N": [1.71, 1.71, 1.71], "species O": [1.69]}, "height_over_the_clean_face's_outermost_heavy_atom_ang": -1.8, "binding_energy_eV": {"r²SCAN": 106.27, "HSE06": 106.31, "PBEsol": 106.12}, "shifts": [{"from": "the substrate's own line", "eV": {"r²SCAN": 0.7, "HSE06": 0.72, "PBEsol": 0.66}, "initial-state_part_in_r²SCAN_eV": 0.59, "final-state_part_in_r²SCAN_eV": 0.11}], "in_r²SCAN": {"bader_charge_without_and_with_the_hole_e": [3.11, 3.13], "correction_for_the_hole's_images_already_included_eV": 2.08}}], "agreement_of_the_functionals": {"shifts_whose_sign_they_agree_on": 3, "shifts_whose_sign_they_disagree_on": 0, "their_mean_span": "0.09 eV, or 6% of the shifts' mean size"}, "clean_face's_top_atoms'_binding_energies_in_r²SCAN_eV": ["Si bonded to 4 N, 1.7 Å deep: 105.68", "Si bonded to 4 N, 2.9 Å deep: 105.57", "Si bonded to 4 N, 3.2 Å deep: 105.54"], "structure": {"about": "In Å, with z along the outward normal. The atoms with lines are numbered, and the rest of the species and the slab's nearest atoms follow.", "cell_ang": [[11.558, 0.0, 0.0], [-1.572, 11.451, 0.0], [0.0, 0.0, 21.0]], "atoms": ["O1 0.00 0.00 0.00", "C2 -0.74 -0.77 0.79", "O3 -1.05 -1.91 0.57", "Si4 0.05 0.10 -1.69", "H -0.98 -0.25 1.73", "N -1.03 -1.06 -2.35", "N 1.68 -0.24 -2.09", "N -0.51 1.67 -2.08", "H 1.12 -2.38 0.35", "H -1.41 2.06 0.62", "N -2.19 1.71 0.09", "H -1.40 -4.10 -1.22", "Si 2.21 -1.83 -1.64", "Si -2.15 2.00 -1.61", "H 2.44 -1.44 0.69", "N 2.06 -2.13 0.06", "Si 2.58 0.80 -3.16", "Si -0.49 -2.65 -2.80", "Si 0.38 2.71 -3.16", "H -3.42 -2.33 -1.28", "Si -2.68 -0.73 -2.80", "N 1.44 1.71 -4.11", "H -3.06 2.00 0.52", "N 1.15 -2.98 -2.35", "N -1.54 -3.85 -2.18", "N -3.22 0.85 -2.34"]}, "run_times": ["the ground state of a slab in VASP, in PBEsol and then r²SCAN and then HSE06, with its answer to a field (121 atoms): 652 s on 16 vCPUs (AMD EPYC).", "a core hole of a slab in VASP, in PBEsol and then r²SCAN and then HSE06, 4 runs (121 atoms): 485 to 762 s each on 16 vCPUs (AMD EPYC, Intel Xeon)."]}